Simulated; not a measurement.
{"formula": "Na4LiCl5", "space_group": "C2/m", "property": "Bader charges", "method": {"name": "r²SCAN, with Bader's analysis of the density", "program": "our DFT code", "known_error": "In our tests on over 100 crystals, our DFT code's and VASP's mean charges of an element differed by 0.01 e in the median, and by about 0.3 e at most, in perchlorates, where our DFT code's match a calculation with all the electrons."}, "notes": ["A Bader charge is not an oxidation state: in a salt it's usually smaller, and in an alloy it also counts how the atoms share the space.", "Our own script averages the atoms' charges, and gives any maximum of the density on a bond between two like atoms of a non-metal or metalloid to those atoms.", "The remaining notes are on the crystal's structure and ground state.", "The gap of a halide in r²SCAN is typically 25 to 35% too narrow, by our tests."], "values": {"mean_charges_e": {"Na": 0.88, "Li": 0.92, "Cl": -0.89}, "mean_basin_volumes_Å3": {"Na": 9.0, "Li": 4.0, "Cl": 34.0}}, "structure": {"cell": {"a": 12.95, "b": 3.893, "c": 9.571, "beta": 119.52}, "sites": [["Na", "4i", 0.1981, 0, 0.8042], ["Na", "4i", 0.3978, 0, 0.6003], ["Li", "2a", 0, 0, 0], ["Cl", "2c", 0, 0, 0.5], ["Cl", "4i", 0.1961, 0, 0.2902], ["Cl", "4i", 0.4069, 0, 0.0935]], "relaxed_in": "r²SCAN", "starting_structure": "a calculated one from the Alexandria database"}, "ground_state": {"method": "r²SCAN", "program": "our DFT code", "energy_above_hull_meV_per_atom": 11, "magnetic_order": "none"}, "run_times": {"this_property": ["Our DFT code, r²SCAN single point with Bader charges (10 atoms, 200 k-points): 10 s on 4 vCPUs (Intel Xeon)."]}}